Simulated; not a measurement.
{"stack_from_the_bottom_up": "Cu(111) | W(110), in a second orientation", "subject": "The electrical resistance and the adhesion of a clean, sharp join of two conductors, as at the floor of a via in a chip's wiring.", "series": ["Sharp joins of Cu and W (what changes is their faces or their orientation, and with those the strains of the match)"], "method": {"structure": "Plane-wave PAW r²SCAN in our DFT code, at 0 K, with a smooth cutoff centred on 450 eV and no spin–orbit coupling. The slab has 90 atoms and 56 Å², with vacuum beyond it and a dipole correction. Its crystals share one plane lattice, at which each bulk was relaxed along the normal. Each lead's outer planes keep that bulk's spacing, and the upper ones move as one block. The rest was relaxed with 14 k-points in the plane and 0.2 eV of Gaussian smearing, without spin.", "search": "The learned potentials PET-MAD-XS and PET-MAD proposed forms, in 360 relaxations and short anneals. Those varied each crystal's translation and twin, and the number of each lead's atoms at its face (by whole formula units), which come from or go to its bulk. 2 of 2 independent searches ended within 0.01 J/m² of PET-MAD's lowest. r²SCAN relaxed 4 forms, and the lowest that kept both leads' crystals whole is given. The faces, their terminations and orientation, and the repeat were chosen, and not searched. The interfaces were kept sharp, so mixing and reaction weren't tried.", "resistance": "Landauer transmission at zero bias between two semi-infinite perfect crystals, from plane-wave PAW DFT in our DFT code, in r²SCAN, PBEsol, LAK (the meta-GGA of Lebeda, Aschebrock and Kümmel) and PBEsol+SOC (with spin–orbit coupling), all on one structure. The junction's potential comes from a slab of 180 atoms, with about 15 Å or more of each crystal, k-points that span 38 Å or more, a Gaussian smearing of 0.1 eV and no search for lower electronic states. Each crystal's potential comes from a bulk run of its own. The plane waves fade out smoothly around 450 eV in r²SCAN, 360 eV in PBEsol, 570 eV in LAK and 360 eV in PBEsol+SOC. The conductance per area, G, is averaged over the electrons' energies at 300 K, with the atoms at rest, and is summed over 90 inequivalent k-points in r²SCAN, on a fixed mesh of 22×8. With G₁ and G₂ the perfect crystals' ballistic conductances, the specific resistance is 1/G − (1/G₁ + 1/G₂)/2, a formula that takes the arriving electrons' directions to be randomised. 1 fΩ m² is 10⁻¹⁵ Ω m².", "adhesion": "The work of adhesion parts two materials. A bare lead is left with a perfect, pure face, for which any atoms come from or go to its bulk. Each half keeps the stack's plane lattice, and was shaken and relaxed by r²SCAN, with no search for reconstructions. The energies are single points with 32 k-points and 0.15 eV of smearing, extrapolated to none, each with a search for lower electronic states, which tries other magnetic orders in r²SCAN only. PBEsol and RPBE use r²SCAN's structures, scaled evenly to their own mean volume of the two leads."}, "checks_and_errors": {"resistance": "This method missed its lab check. On sharp joins of 27 pairs of elemental metals, the main method differed from the resistances measured in cold, mostly sputtered multilayers by a factor of 1.8 on average, with 16 too high, and several off by over threefold. A magnet counted by a quarter of the sum of its two spins' resistances. Without the 4 pairs that mix most in those samples the mean factor was 1.6. Where two pairs' measurements differ by over 75%, it ordered them rightly 83% of the time. Through a layer of h-BN it was many orders of magnitude under the one measurement, whose transferred sheet may not have been in clean contact. We found no usable measurement for a conducting liner, a residue or a compound's join. As a second code, SIESTA with TBtrans repeated 88 of our smaller junctions in PBEsol, on the same structures and by the same formula. Of those, 53 had a liner or residue, and 81 were drawn at random. It gave no result on 2 more. It hadn't finished 2 more. Our DFT code's whole resistance differed from SIESTA's by a median 1.9%, and by at most 17%.", "adhesion": "Works of adhesion missed our lab check, on 12 similar pairs, nearly all with Cu. Clean cells at 0 K differed from the measurements, most of which were made hot, by 99% of their size on average (10 too high).", "our_tests_of_these_stacks": "In 12 stacks, longer leads with refined k-points moved the resistance by under 4%, but by 9% through graphene. In eight, denser k-points moved the work by under 1%. Relaxing 4 Å more of each lead moved the work by up to 3%, and the resistance by up to 4% in six joins and by 5, 9 and 21% through three crystalline films. In 12 joins drawn at random, a search of twice the effort from another seed found a form over 0.01 J/m² lower once, by 0.02 J/m². Another orientation can change both values far more.", "limits": "A real join is often rough, mixed or contaminated. A small repeat has no widely spaced misfit dislocations, and fixes the crystals' orientation and strain."}, "layers_in_r²SCAN": {"lower Cu": {"crystal": "fcc", "surface_cells": 10, "principal_strains_in_the_plane_percent": [1.2, 0.1], "strain_along_the_normal_percent": -0.5}, "upper W": {"crystal": "bcc", "surface_cells": 8, "principal_strains_in_the_plane_percent": [-0.1, -1.1], "strain_along_the_normal_percent": 0.5, "least_angle_between_its_closest_rows_and_those_of_the_crystal_below_deg": 6}, "atoms_added_to_the_lower_and_the_upper_lead's_perfect_face": [0, 0]}, "resistance": {"by_method": {"r²SCAN": {"specific_resistance_fOhm_m2": 2.85, "conductance_per_fOhm_m2": 0.2556, "perfect_crystal's_ballistic_conductance_per_fOhm_m2": {"lower Cu": 1.11, "upper W": 0.821}, "percent_of_channels_reflected": {"lower Cu": 77.0, "upper W": 68.9}, "percent_that_must_reflect_for_want_of_a_channel_at_the_same_wavevector_of_this_cell": {"lower Cu": 38.0, "upper W": 16.0}, "change_in_the_resistance_on_every_other_k_point_percent": -5.1}, "PBEsol": {"specific_resistance_fOhm_m2": 2.44, "conductance_per_fOhm_m2": 0.29, "perfect_crystal's_ballistic_conductance_per_fOhm_m2": {"lower Cu": 1.11, "upper W": 0.893}, "percent_of_channels_reflected": {"lower Cu": 73.9, "upper W": 67.5}, "percent_that_must_reflect_for_want_of_a_channel_at_the_same_wavevector_of_this_cell": {"lower Cu": 34.0, "upper W": 17.0}, "change_in_the_resistance_on_every_other_k_point_percent": -2.9}, "LAK": {"specific_resistance_fOhm_m2": 3.79, "conductance_per_fOhm_m2": 0.2022, "perfect_crystal's_ballistic_conductance_per_fOhm_m2": {"lower Cu": 1.11, "upper W": 0.711}, "percent_of_channels_reflected": {"lower Cu": 81.8, "upper W": 71.6}, "percent_that_must_reflect_for_want_of_a_channel_at_the_same_wavevector_of_this_cell": {"lower Cu": 45.0, "upper W": 14.0}, "program's_estimate_of_the_k_sum's_error_in_the_conductance_percent": 0.9}, "PBEsol+SOC": {"specific_resistance_fOhm_m2": 2.76, "conductance_per_fOhm_m2": 0.259, "perfect_crystal's_ballistic_conductance_per_fOhm_m2": {"lower Cu": 1.11, "upper W": 0.771}, "percent_of_channels_reflected": {"lower Cu": 76.7, "upper W": 66.4}, "percent_that_must_reflect_for_want_of_a_channel_at_the_same_wavevector_of_this_cell": {"lower Cu": 42.0, "upper W": 16.0}, "change_in_the_resistance_on_every_other_k_point_percent": -4.9}}, "range_across_methods_as_percent_of_their_mean": 45.7, "what_it_adds_to_a_via_of_10_by_10_nm_in_r²SCAN_ohm": 28.5, "specific_resistance_if_the_join_scattered_every_electron_at_random_from_r²SCAN's_leads_fOhm_m2": 1.06}, "adhesion": {"lower Cu | upper W": {"work_of_adhesion_J_m2": {"r²SCAN": 3.81, "PBEsol": 4.05, "RPBE": 3.07}, "work_functions_of_the_parted_faces_in_r²SCAN_eV": {"lower half": 4.82, "upper half": 4.89}}}, "other_low_forms": [{"r²SCAN_energy_over_the_given_form_J_m2": 0.016, "r²SCAN_specific_resistance_fOhm_m2": 2.88}], "bonds_and_charges_in_r²SCAN": {"lower Cu | upper W": {"spacing_of_the_two_first_layers_A": 2.24, "their_ranges_of_heights_A": [0.1, 0.03], "pairs_of_the_two_materials": {"Cu-W": {"shortest_A": 2.62, "within_3.32_A": {"per_nm2": 49.9, "mean_A": 2.77}}}, "atoms_at_the_interface": {"lower Cu": {"Cu": {"atoms": 10, "mean_bader_charge_e": -0.11}}, "upper W": {"W": {"atoms": 8, "mean_bader_charge_e": 0.13}}}}, "the leads' deeper relaxed planes": {"lower Cu": {"Cu": {"atoms": 20, "mean_bader_charge_e": 0.0}}, "upper W": {"W": {"atoms": 16, "mean_bader_charge_e": 0.01}}}, "net_bader_charge_e_per_nm2": {"lower Cu": -2.1, "upper W": 2.1}}, "structure": {"about": "The relaxed slab. Its first 20 atoms and its next 16 are perfect crystal, which the lower and the upper lead continue.", "cell_A": [[4.4304, 0.0, 0.0], [0.0, 12.6589, 0.0], [0.0, 0.0, 33.0]], "atoms_A": [["Cu", 3.003, 5.064, 8.555], ["Cu", 0.788, 6.329, 8.555], ["Cu", 3.003, 7.595, 8.555], ["Cu", 0.788, 8.861, 8.555], ["Cu", 3.003, 10.127, 8.555], ["Cu", 0.788, 11.393, 8.555], ["Cu", 3.003, 0.0, 8.555], ["Cu", 0.788, 1.266, 8.555], ["Cu", 3.003, 2.532, 8.555], ["Cu", 0.788, 3.798, 8.555], ["Cu", 3.754, 6.329, 6.5], ["Cu", 1.539, 7.595, 6.5], ["Cu", 3.754, 8.861, 6.5], ["Cu", 1.539, 10.127, 6.5], ["Cu", 3.754, 11.393, 6.5], ["Cu", 1.539, 0.0, 6.5], ["Cu", 3.754, 1.266, 6.5], ["Cu", 1.539, 2.532, 6.5], ["Cu", 3.754, 3.798, 6.5], ["Cu", 1.539, 5.064, 6.5], ["W", 4.132, 6.173, 23.712], ["W", 1.916, 7.755, 23.712], ["W", 4.132, 9.337, 23.712], ["W", 1.916, 10.92, 23.712], ["W", 4.132, 12.502, 23.712], ["W", 1.916, 1.425, 23.712], ["W", 4.132, 3.008, 23.712], ["W", 1.916, 4.59, 23.712], ["W", 4.132, 4.59, 25.965], ["W", 1.916, 6.173, 25.965], ["W", 4.132, 7.755, 25.965], ["W", 1.916, 9.337, 25.965], ["W", 4.132, 10.92, 25.965], ["W", 1.916, 12.502, 25.965], ["W", 4.132, 1.425, 25.965], ["W", 1.916, 3.008, 25.965], ["Cu", 1.083, 1.271, 14.783], ["Cu", 3.177, 2.535, 14.72], ["Cu", 0.784, 3.784, 14.68], ["Cu", 2.833, 5.037, 14.716], ["Cu", 0.518, 6.313, 14.773], ["Cu", 2.733, 7.61, 14.773], ["Cu", 0.619, 8.884, 14.715], ["Cu", 3.004, 10.136, 14.679], ["Cu", 0.968, 11.384, 14.722], ["Cu", 3.301, -0.01, 14.784], ["Cu", 1.57, 2.543, 12.66], ["Cu", 3.72, 3.823, 12.641], ["Cu", 1.45, 5.089, 12.645], ["Cu", 3.636, 6.339, 12.669], ["Cu", 1.422, 7.585, 12.668], ["Cu", 3.667, 8.835, 12.644], ["Cu", 1.508, 10.1, 12.642], ["Cu", 3.788, 11.381, 12.661], ["Cu", 1.608, -0.003, 12.68], ["Cu", 3.822, 1.267, 12.679], ["Cu", 2.251, 3.804, 10.597], ["Cu", 0.024, 5.072, 10.593], ["Cu", 2.236, 6.333, 10.598], ["Cu", 0.021, 7.589, 10.598], ["Cu", 2.24, 8.85, 10.593], ["Cu", 0.037, 10.118, 10.598], ["Cu", 2.269, 11.388, 10.61], ["Cu", 0.066, -0.002, 10.616], ["Cu", 2.281, 1.265, 10.616], ["Cu", 0.053, 2.534, 10.61], ["W", 4.116, 10.915, 16.964], ["W", 1.88, 12.501, 16.985], ["W", 4.096, 1.429, 16.985], ["W", 1.901, 3.013, 16.964], ["W", 4.145, 4.592, 16.96], ["W", 1.95, 6.172, 16.978], ["W", 4.165, 7.753, 16.977], ["W", 1.929, 9.334, 16.96], ["W", 4.136, 9.337, 19.207], ["W", 1.91, 10.918, 19.208], ["W", 4.117, 12.501, 19.212], ["W", 1.902, 1.427, 19.212], ["W", 4.125, 3.009, 19.208], ["W", 1.921, 4.59, 19.207], ["W", 4.145, 6.172, 19.211], ["W", 1.93, 7.755, 19.211], ["W", 4.135, 7.755, 21.459], ["W", 1.918, 9.337, 21.458], ["W", 4.13, 10.919, 21.459], ["W", 1.912, 12.502, 21.459], ["W", 4.127, 1.426, 21.459], ["W", 1.914, 3.008, 21.459], ["W", 4.133, 4.59, 21.458], ["W", 1.92, 6.172, 21.459]]}, "run_times": ["r²SCAN relaxation of a bulk crystal, in our DFT code, 2 runs (1 atoms): 5 s each on 8 vCPUs (AMD EPYC).", "r²SCAN relaxation of the bulk crystals on their common plane lattice, in our DFT code (1 atoms): 21 s on 16 vCPUs (AMD EPYC).", "search for the stack's forms with the learned potentials PET-MAD-XS and PET-MAD, 2 runs (90 atoms): 265 to 472 s each on 16 vCPUs (AMD EPYC).", "r²SCAN relaxation of the stack, in our DFT code, 4 runs (88 to 90 atoms): 254 to 2,103 s each on 16 vCPUs (AMD EPYC, Intel Xeon).", "r²SCAN single point of a strained bulk crystal, in our DFT code (1 atoms): 29 s on 16 vCPUs (AMD EPYC).", "r²SCAN single point, in our DFT code, 4 runs (40 to 90 atoms): 286 to 3,035 s each on 16 vCPUs (AMD EPYC, Intel Xeon).", "r²SCAN relaxation of one of the parted halves, in our DFT code, 2 runs (40 to 50 atoms): 72 to 112 s each on 16 vCPUs (AMD EPYC, Intel Xeon).", "PBEsol relaxation of a bulk crystal, in our DFT code, 2 runs (1 atoms): 4 to 5 s each on 8 vCPUs (AMD EPYC).", "PBEsol single point, in our DFT code, 2 runs (40 to 50 atoms): 178 to 488 s each on 16 vCPUs (AMD EPYC).", "RPBE relaxation of a bulk crystal, in our DFT code, 2 runs (1 atoms): 5 s each on 8 vCPUs (AMD EPYC).", "RPBE single point, in our DFT code, 3 runs (40 to 90 atoms): 160 to 482 s each on 16 vCPUs (AMD EPYC, Intel Xeon).", "PBEsol single point, in our DFT code, in which at least one calculation stopped for want of memory: 499 s on 16 vCPUs (AMD EPYC).", "PBEsol single point, in our DFT code (90 atoms): 255 s on 32 vCPUs (AMD EPYC).", "r²SCAN transmission in our DFT code, 2 runs (180 atoms): 90 to 91 s each on one H100.", "PBEsol transmission in our DFT code (180 atoms): 78 s on one H100.", "LAK transmission in our DFT code, 2 runs (180 atoms): 134 to 582 s each on one H100.", "PBEsol+SOC transmission in our DFT code (180 atoms): 380 s on one H100."]}